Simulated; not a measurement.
{"formula": "Sr2MnGe2O7", "space_group": "P-42_1m", "property": "surface energy and band edges", "of": {"face": "(1 0 0)", "termination": "O, with Sr at 1.24 Å beneath it as cut"}, "method": {"name": "r²SCAN+U (U = 1.7 eV on Mn) on a slab, with HSE06 for the band edges that are marked so", "program": "dft", "known_error": "Magnets with a gap are untested, and on ten faces of other crystals ionisation energies were on average 0.8 eV too low in r²SCAN and 0.4 eV off in HSE06, and up to 1.7 and 1.1 too low. No slab in those tests had a U."}, "notes": ["The slab was started in the crystal's magnetic order, and no other was tried at the face.", "The moments are sizes, for each element's outermost atoms, however deep those lie. Each is within a sphere whose radius is about 0.4 of its atom's shortest bond, so a change in that bond at the face changes the value by that alone.", "The cut isn't flat, but goes round some atoms.", "The cut breaks 13.6 Sr–O (2.57 to 2.62 Å) and 4.5 Mn–O (2.03 Å) bonds per nm², for the two new faces together.", "With a U, the d or f electrons at a face may have several states, and no other was sought.", "The slab is bare and stoichiometric. A learned potential (PET-OMat) chose its cut and starting positions, from which r²SCAN+U relaxed it, with its middle held. A reconstruction may have been missed.", "The remaining notes are on the crystal's structure and ground state.", "In our tests on oxides of divalent Mn or Ni, the gap in r²SCAN with a U was mostly too narrow, by up to 1.8 eV.", "r²SCAN+U can choose the wrong magnetic order, or give one to a crystal that really has none."], "caution": "Some of these results are doubtful; see the notes after them.", "structure": {"cell": {"a": 8.294, "c": 5.32}, "sites": [["Sr", "4e", 0.1661, 0.6661, 0.4939], ["Mn", "2a", 0, 0, 0], ["Ge", "4e", 0.359, 0.859, 0.0565], ["O", "2c", 0, 0.5, 0.8127], ["O", "4e", 0.3614, 0.8614, 0.7327], ["O", "8f", 0.0806, 0.1843, 0.7835]], "relaxed_in": "r²SCAN+U (U = 1.7 eV on Mn)", "starting_structure": "a calculated one from the Materials Project", "slab": {"atoms": 72, "thickness_A": 24.9, "surface_cell": {"a": 5.32, "b": 8.29, "gamma": 90.0}}}, "values": {"surface_energy_J_per_m2": 1.11, "ionisation_energy_eV": 5.84, "electron_affinity_eV": 3.35, "ionisation_energy_hse06_eV": 6.5, "electron_affinity_hse06_eV": 3.05, "gap_at_face_eV": 2.49, "tensile_surface_stress_averaged_over_directions_N_per_m": 0.8, "outer_atoms_move_out_from_slab_middle_A": {"O": -0.37}, "moment_within_spheres_of_topmost_atoms_μB": {"Mn": 3.84}, "their_moment_within_spheres_in_the_crystal_μB": {"Mn": 4.04}}, "ground_state": {"method": "r²SCAN+U", "program": "dft", "energy_above_hull_meV_per_atom": 0, "magnetic_order": "antiferromagnetic"}, "notes_on_the_results": {"notes": ["Relaxing moves O atoms by up to 1.3 Å, so the values are of a face that has rearranged, and may no longer end as it was cut."]}, "run_times": {"this_property": ["The learned potential PET-OMat, first guess at the structure, which DFT may not use (24 atoms): 8 s on 4 vCPUs (AMD EPYC).", "The learned potential PET-OMat, screening and relaxations of candidate slabs, 4 runs: from 3.2 min (at most 96 atoms, 1 face) to 10 min (at most 96 atoms, 10 faces) on 16 vCPUs, summing to 23 min.", "r²SCAN+U relaxation in a fixed cell, 10 runs (spin-polarised, cell with vacuum): from 2.5 min (72 atoms, 4 k-points, 6 steps) to 11 min (144 atoms, 4 k-points, 8 steps) on 16 vCPUs, summing to 51 min.", "r²SCAN+U single point, 18 runs (spin-polarised): from 19 s (48 atoms, 18 k-points) to 6.4 min (120 atoms, 9 k-points, cell with vacuum) on 16 vCPUs, summing to 38 min.", "r²SCAN+U single point, 2 runs (24 atoms, spin-polarised): 46 s (36 k-points) and 90 s (40 k-points) on 4 vCPUs (Intel Xeon).", "r²SCAN+U single point with band energies, 5 runs (spin-polarised, cell with vacuum): from 3.5 min (72 atoms, 8 k-points, bands at 22 k-points) to 11 min (72 atoms, 12 k-points, bands at 29 k-points) on 16 vCPUs, summing to 42 min.", "r²SCAN+U single point with band energies (24 atoms, 36 k-points, bands at 1 k-point, spin-polarised): 46 s on 4 vCPUs (Intel Xeon).", "HSE06 single point with band energies (24 atoms, 36 k-points, bands at 1 k-point, spin-polarised): 92 s on 16 vCPUs (AMD EPYC).", "HSE06 single point, 4 runs (spin-polarised, cell with vacuum): from 1.9 min (48 atoms, 6 k-points) to 18 min (96 atoms, 4 k-points) on 16 vCPUs, summing to 32 min.", "Together these used 50 vCPU-hours.", "These runs were for 5 cuts of its faces together."]}}